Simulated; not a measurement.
{"formula": "CaMg(AsO4)F", "space_group": "C2/c", "property": "point defect", "of": {"defect": "F vacancy"}, "method": {"name": "r²SCAN supercell at one k-point, searched from several starting structures in PBEsol, corrected for its size, and set against HSE06's band edges", "program": "VASP 6.6.1, with our DFT code for the band edges and the permittivity, and pydefect 0.10.1 for the correction", "known_error": "Seven anion vacancies' levels were 0.6 eV from measured ones on average; formation energies were 0.5 eV off for Schottky and Frenkel pairs, nearly all in halides, and a like calculation of neutral oxygen vacancies was 0.8 eV off."}, "notes": ["Charges from +1 to −1 were calculated, in a supercell of 80 atoms whose images lie 10.0 Å apart. There, at one mean-value k-point, away from Γ, VASP relaxed seven defect structures with PBEsol, and then, with r²SCAN, the best at each charge that the defect held. A relaxation stops, often at its first step in the second functional, once it is predicted to gain under 4 meV more in the first or 8 meV in the second, and that gain is counted. One that runs out of steps may have up to 50 meV left. The size correction (after Kumagai and Oba) uses a static permittivity of 7.9 to 15.1 by axis.", "The remaining notes are on the crystal's structure and ground state.", "The gap in r²SCAN is typically 20 to 30% too narrow, by our tests."], "caution": "Some of these results are doubtful; see the notes after them.", "structure": {"cell": {"a": 6.698, "b": 8.944, "c": 7.066, "beta": 113.42}, "sites": [["Ca", "4e", 0, 0.3322, 0.25], ["Mg", "4a", 0, 0, 0], ["As", "4e", 0, 0.6787, 0.25], ["O", "8f", 0.1133, 0.2152, 0.6203], ["O", "8f", 0.179, 0.438, 0.9231], ["F", "4e", 0, 0.0818, 0.25]], "relaxed_in": "r²SCAN", "starting_structure": "a calculated one from the Materials Project"}, "values": {"host_band_gap_eV": 6.32, "stable_charges": [1, -1], "transition_levels": [{"charges": "+1/-1", "above_valence_band_eV": 4.11, "below_conduction_band_eV": 2.2}], "formation_energy_with_fermi_level_at_valence_band_top_eV": {"+1": -2.47, "-1": 5.76}, "formation_energy_with_fermi_level_in_mid_gap_eV": 0.69, "growth_for_these_energies": {"favours_the_defect": "most", "chemical_potentials_from_elements_at_0_K_eV": {"F": -4.25}, "in_equilibrium_with": ["solid Ca₅(AsO₄)₃F from the Materials Project", "solid MgO from the Materials Project", "solid Mg₂As₂O₅ (structure by analogy)"]}, "opposite_growth": {"chemical_potentials_from_elements_at_0_K_eV": {"F": -2.91}, "in_equilibrium_with": ["O₂ gas at 1000 K and 1 bar", "solid CaF₂ from the Materials Project", "solid MgF₂ from the Materials Project", "solid CaAs₂O₆ from the Materials Project"], "adds_to_formation_energy_eV": 1.33}}, "ground_state": {"method": "r²SCAN", "program": "our DFT code", "energy_above_hull_meV_per_atom": 0, "magnetic_order": "none"}, "notes_on_the_results": {"notes": ["Aligned by the mean electrostatic potential, HSE06's valence-band top lies 0.83 eV below r²SCAN's, and its conduction-band bottom 0.39 eV above r²SCAN's, whose gap is 5.10 eV with the supercell's settings. Unless it is said below, a deep level stays put while those edges move, so its depth changes by that edge's shift.", "The level (+1/−1) takes more than one electron at once (negative U), and there the charge 0 lies 1.10 eV higher.", "At a charge of +1, its 2 nearest Mg (at first 1.91 Å away) move about 0.15 Å outwards, and its nearest Ca (at first 2.24 Å away) moves about 0.15 Å outwards. At a charge of −1, one O atom nearby moves 2.5 Å, into the empty site, and then has 2 Mg at 1.86 to 1.91 Å and 1 Ca at 2.11 Å.", "With the Fermi level at the valence-band top, the formation energy is 2.75 eV at a charge of 0. By these runs that charge is never stable.", "F₂ and O₂ are taken as no richer than at 1000 K and 1 bar, and all else is at 0 K. With the Fermi level less than 2.47 eV above the valence-band top, or less than 0.56 eV below the conduction-band bottom, its energy is below zero, so it would form until it had pushed the Fermi level back.", "At a charge of −1 it has in effect become O on F's site beside a vacancy of O. No barrier to that change was calculated, so a plain vacancy may persist, with other levels. Only the nearest neighbours are listed, so longer bonds may be left out. HSE06 often makes so wide a gap too narrow, by a few tenths of an eV or, in the widest, by over 2 eV, so levels may lie further from one edge or both than is given, and one just inside the true gap may be missed. The edges' error also passes into the formation energies of charged states, and of those with a shallow or localised carrier.", "The remaining notes are on the crystal's structure and ground state.", "The crystal's relaxation began in space group Cc with 16 atoms in the primitive cell, and ended within 0.03 Å of the higher symmetry of space group C2/c."]}, "run_times": {"this_property": ["Our DFT code, r²SCAN single point (16 atoms, 48 k-points): 9 s on 4 vCPUs (AMD EPYC).", "Our DFT code, HSE06 single point (16 atoms, 30 k-points): 26 s on 16 vCPUs (AMD EPYC).", "Our DFT code, r²SCAN single point with band energies (16 atoms, 120 k-points, bands at 4 k-points): 17 s on 4 vCPUs (AMD EPYC).", "Our DFT code, r²SCAN DFPT Γ-point phonons, permittivity and Born charges with their ground state (16 atoms, 48 k-points, further k-points of its own for the field's response): 34 s on 16 vCPUs (AMD EPYC).", "pydefect, finite-size charge corrections, 6 runs: 2 to 3 s each on 4 vCPUs (AMD EPYC), summing to 17 s.", "Its runs, timed or not, include those on the perfect crystal, and any on an element, but not those behind its hull of competing phases."]}}